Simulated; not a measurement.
{"material": "amorphous P₅Te₆₀Se₃₅", "family": "selector and phase-change alloys", "design": {"base": "Te", "second": "P", "second_percent": 5, "third": "Se", "third_percent": 35, "fourth": null, "fourth_percent": 0}, "nominal_atomic_percent": {"P": 5.0, "Se": 35.0, "Te": 60.0}, "method": "One cell of this glass, which learned potentials quenched from the melt and DFT then relaxed. One cell's values scatter about the glass's. The melts were cooled under a load, which was chosen to bring six trial glasses near their measured densities. So fast a quench leaves more disorder than a real glass has, and the composition may really crystallise or unmix. VASP then calculated the cells in r²SCAN+rVV10 at one k-point, without spin. A cell counts as relaxed if no force is over 0.15 eV/Å. A learned potential proposes how the ions follow a strain or a field, and directions in which it slides are pinned. That can leave one cell's modulus a fifth too high. The moduli are Voigt's averages, an upper bound. Neighbours are counted within 0.4 Å of the sum of their covalent radii but not across four-membered rings, and their means are over the atoms. The mean bond length averages each kind of bond's median. The formation energy is from the elements' crystals and molecules, whose runs had their own cutoff and k-meshes, with no correction. The electrons' responses are plain r²SCAN's. The spectrum is of independent electrons on a finer mesh, with the empty bands raised by HSE06's shift. Tauc's line is fitted where α is 100,000 to 400,000 per cm. The index is at 1550 nm, from that spectrum alone. The index leaves out the defects' absorption, below the Tauc gap or under 0.25 eV in r²SCAN. A nearly gapless cell's index can be a fifth from the others'.", "check_against_measurements": {"summary": "Against measurements on chalcogenide films and glasses, this method's mean error, and its root-mean-square error in a change, were: density 3% low and 4% (32 cases, and 1 with no value); Young's modulus 14% low and 20% (32 cases); index 7% high and 11% (18 cases); dielectric constant κ 4% high and 24% (8 cases, and 2 with no value); Tauc gap 22% low and 29% (27 cases). Over amorphous materials of all sorts, they were 1% high and 2% for 50 bond lengths, and 1% high and 13% for 53 coordination numbers. Between like materials the Tauc gap did no better than predicting no change. There were too few cases to judge dielectric constant κ. No formation energy or thermal conductivity was compared.", "properties": {"density": {"bar": "met", "least_change_taken_as_resolved": "10%"}, "Young's modulus": {"bar": "missed, with an error in a change of 20%, against a bar of 13% and 44% for predicting no change", "least_change_taken_as_resolved": "22%"}, "refractive index": {"bar": "missed, with an error in a change of 11%, against a bar of 3.5% and 22% for predicting no change", "least_change_taken_as_resolved": "13%"}, "mean bond length": {"bar": "missed, with an error in a change of 2.7% among films, against a bar of 2% and 22% for predicting no change", "least_change_taken_as_resolved": "4%"}, "mean coordination number": {"bar": "missed, with an error in a change of 13% (15% among films), against a bar of 10% and 69% for predicting no change", "least_change_taken_as_resolved": "17%"}}, "failed": {"Tauc gap, between like materials": "an error in a change of 29%, against a bar of 9% and 24% for predicting no change"}}, "atoms_in_the_cell": {"P": 6, "Se": 35, "Te": 60}, "density_g_per_cm3": 5.141, "youngs_modulus_gpa": 18.474, "mean_coordination": 2.277, "mean_bond_length_angstrom": 2.637, "formation_energy_ev_per_atom": 0.097, "bulk_modulus_gpa": 15.775, "shear_modulus_gpa": 7.079, "failures": [], "structure_from_the_learned_potential": {"cubic_cell_side_angstrom": 14.993, "positions_angstrom": {"P": [[7.188, 2.368, 13.608], [14.375, 4.84, 6.442], [5.054, 4.355, 12.762], [0.538, 8.258, 2.092], [9.777, 13.48, 1.967], [5.981, 6.839, 8.772]], "Se": [[7.197, 3.99, 11.955], [7.851, 3.552, 0.319], [13.069, 6.402, 5.396], [10.035, 8.928, 14.64], [1.517, 6.263, 2.003], [6.384, 10.055, 13.801], [7.37, 13.826, 12.11], [11.714, 13.168, 0.792], [1.209, 5.775, 5.531], [14.527, 5.603, 8.703], [13.088, 12.312, 12.624], [4.055, 8.168, 8.782], [13.488, 8.096, 1.303], [11.551, 8.888, 7.957], [12.271, 2.306, 4.358], [3.526, 1.514, 9.82], [3.535, 14.551, 0.68], [7.008, 6.869, 6.822], [9.539, 7.298, 4.926], [4.893, 2.187, 13.496], [4.772, 6.858, 3.298], [13.196, 8.571, 12.35], [7.931, 12.77, 8.97], [0.102, 8.943, 4.226], [2.101, 14.167, 12.416], [11.195, 6.239, 10.845], [1.956, 9.682, 1.123], [9.128, 3.728, 8.356], [9.097, 12.132, 7.02], [8.594, 12.389, 0.395], [1.741, 7.352, 11.147], [7.445, 7.34, 10.368], [9.972, 11.994, 3.766], [5.509, 5.461, 14.736], [5.321, 4.822, 9.263]], "Te": [[1.269, 11.106, 9.884], [0.566, 8.415, 9.131], [4.535, 8.841, 12.595], [13.974, 3.013, 12.238], [5.682, 8.595, 1.528], [0.47, 11.908, 1.395], [11.455, 4.657, 8.913], [10.833, 5.163, 4.856], [1.249, 2.635, 0.77], [14.367, 4.543, 1.596], [4.319, 3.234, 2.444], [9.797, 8.216, 2.285], [6.627, 3.927, 3.87], [13.471, 11.676, 10.05], [12.939, 12.679, 4.757], [13.951, 0.264, 12.99], [6.389, 14.368, 3.293], [2.72, 14.059, 9.761], [11.073, 0.455, 13.385], [10.612, 9.788, 10.138], [9.532, 1.236, 9.121], [10.945, 5.2, 1.84], [13.308, 14.669, 9.873], [2.817, 11.78, 12.901], [4.811, 12.367, 14.832], [12.277, 0.798, 7.563], [1.366, 3.804, 9.061], [4.343, 7.983, 5.518], [7.772, 9.928, 9.776], [6.121, 2.47, 6.94], [7.903, 14.848, 14.36], [6.059, 1.212, 9.413], [3.485, 7.091, 14.48], [9.694, 13.498, 10.908], [3.084, 5.213, 7.312], [7.301, 10.084, 3.225], [12.032, 2.538, 1.827], [7.035, 14.943, 5.987], [3.176, 1.532, 4.296], [11.723, 10.185, 3.078], [1.569, 3.453, 13.133], [2.278, 9.968, 5.083], [0.285, 2.109, 4.263], [2.201, 13.776, 2.71], [13.475, 10.28, 14.295], [7.936, 9.681, 6.797], [4.991, 11.542, 6.757], [9.649, 0.914, 5.201], [0.172, 0.652, 6.636], [0.596, 12.96, 5.708], [11.188, 5.252, 13.356], [8.933, 6.83, 13.833], [13.325, 10.596, 7.125], [3.527, 13.901, 6.828], [5.122, 11.909, 3.665], [10.475, 2.458, 11.613], [14.826, 6.714, 12.794], [13.512, 14.246, 2.265], [8.465, 2.045, 2.881], [4.539, 10.63, 9.559]]}}, "structure_relaxed_by_dft": {"cubic_cell_side_angstrom": 15.075, "positions_angstrom": {"P": [[7.079, 2.256, 13.799], [14.602, 4.785, 6.406], [4.802, 4.207, 12.98], [0.458, 8.329, 1.934], [9.757, 13.615, 2.053], [6.028, 6.929, 9.027]], "Se": [[6.924, 3.86, 12.133], [7.916, 3.451, 0.364], [13.335, 6.24, 5.202], [9.923, 8.933, 14.981], [1.492, 6.373, 1.875], [6.471, 10.318, 14.106], [7.3, 13.704, 12.247], [11.702, 13.205, 0.94], [1.358, 5.744, 5.485], [14.685, 5.636, 8.611], [13.09, 12.435, 12.612], [4.134, 8.281, 8.993], [13.436, 8.16, 1.179], [11.569, 9.415, 6.809], [12.506, 2.233, 4.409], [3.658, 1.458, 9.999], [3.562, 14.426, 0.67], [7.024, 6.773, 7.037], [9.692, 7.104, 5.199], [4.778, 2.116, 13.918], [4.75, 6.932, 3.367], [13.167, 8.761, 12.483], [7.937, 13.216, 8.839], [0.07, 9.012, 4.086], [2.135, 14.222, 12.483], [11.059, 6.278, 11.143], [1.783, 9.795, 0.924], [9.294, 3.673, 8.525], [9.34, 11.756, 7.595], [8.634, 12.383, 0.528], [1.645, 7.577, 11.287], [7.546, 7.428, 10.57], [9.907, 12.253, 3.959], [5.262, 5.525, 14.824], [5.349, 4.95, 9.537]], "Te": [[1.044, 11.295, 9.803], [0.625, 8.588, 9.174], [4.838, 9.059, 12.717], [13.878, 3.095, 11.678], [5.74, 8.677, 1.712], [0.284, 12.062, 1.336], [11.534, 4.684, 9.233], [11.03, 5.02, 4.855], [1.299, 2.682, 0.166], [14.603, 4.375, 1.432], [4.543, 3.322, 2.553], [9.783, 8.246, 2.529], [6.814, 3.99, 3.954], [13.448, 12.098, 9.875], [13.114, 13.066, 4.787], [13.853, 14.742, 13.426], [6.414, 14.599, 3.268], [2.782, 14.115, 9.769], [11.038, 0.346, 13.643], [11.244, 8.706, 9.199], [9.831, 1.227, 9.18], [11.176, 5.186, 2.002], [13.765, 0.558, 10.387], [2.578, 11.805, 12.956], [4.311, 12.031, 0.117], [12.665, 1.076, 7.838], [1.426, 3.855, 8.975], [4.114, 8.095, 5.5], [8.545, 9.703, 9.445], [6.295, 2.381, 6.983], [7.815, 14.746, 14.465], [6.14, 1.228, 9.486], [3.472, 7.337, 14.492], [9.528, 13.332, 10.902], [3.195, 5.222, 7.316], [7.379, 10.214, 3.345], [12.189, 2.465, 1.905], [7.259, 15.013, 5.916], [3.365, 1.389, 4.157], [11.528, 10.382, 3.307], [1.346, 3.569, 12.578], [2.256, 10.072, 4.811], [0.572, 2.124, 4.227], [2.166, 13.715, 2.74], [13.356, 10.295, 14.565], [7.741, 9.363, 6.78], [5.098, 11.639, 6.928], [9.857, 0.988, 5.226], [0.46, 0.891, 6.716], [0.731, 13.303, 5.753], [10.75, 5.191, 13.538], [8.668, 6.906, 14.156], [13.532, 11.142, 7.028], [3.687, 14.041, 6.878], [5.202, 12.121, 3.713], [10.31, 2.276, 11.836], [14.74, 6.823, 12.776], [13.617, 14.47, 2.168], [8.591, 2.094, 2.834], [4.728, 10.706, 9.619]]}}, "run_times": ["melt and quench on a learned NEP in LAMMPS, and an anneal on PET-MAD-S 1.6, 6 runs (99 to 101 atoms): 1,042 to 1,069 s each on 4 vCPUs (AMD EPYC).", "r²SCAN+rVV10 relaxation in VASP, 6 runs (99 to 101 atoms): 1,960 to 2,733 s each on 16 vCPUs (AMD EPYC, Intel Xeon).", "r²SCAN response to a field in VASP, with no result, 3 runs: 104 to 9,471 s each on 16 vCPUs (AMD EPYC, Intel Xeon).", "r²SCAN+rVV10 elastic constants in VASP, 4 runs (99 to 101 atoms): 1,108 to 2,246 s each on 16 vCPUs (AMD EPYC, Intel Xeon).", "HSE06 levels in VASP, 4 runs (99 to 101 atoms): 193 to 439 s each on 16 vCPUs (AMD EPYC, Intel Xeon).", "r²SCAN optical spectrum in VASP, 4 runs (99 to 101 atoms): 629 to 884 s each on 16 vCPUs (AMD EPYC, Intel Xeon).", "r²SCAN response to a field in VASP (101 atoms): 2,663 s on 16 vCPUs (Intel Xeon).", "r²SCAN+rVV10 force constants in VASP (101 atoms): 828 s on 16 vCPUs (Intel Xeon).", "r²SCAN+rVV10 elastic constants in VASP, with no result, 2 runs: 268 to 299 s each on 16 vCPUs (AMD EPYC, Intel Xeon)."]}